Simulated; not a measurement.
{"formula": "K3Ce2VSe6", "space_group": "C2/m", "property": "band gap", "method": {"name": "HSE06, without phonons or spin–orbit coupling", "program": "dft", "known_error": "In our tests on 44 magnetic insulators of 3d metals, HSE06 missed the measured gap, mostly an edge of absorption, by 0.7 eV on average, and was usually too wide."}, "notes": ["Whether the gap is direct is judged in the zone of the magnetic cell, which is twice as large as the crystal's primitive cell and folds its bands.", "HSE06 can open a false gap in a magnetic chalcogenide, pnictide or intermetallic compound of V, Cr, Fe, Co or Ni that is really a metal, or make a real gap far too wide: in one of our tests three times the measured one.", "The remaining notes are on the crystal's structure and ground state.", "r²SCAN leaves the 4f electron of trivalent Ce at the Fermi level, which can make an insulator a metal. A partly filled 4f shell has several states in r²SCAN, and a calculation can end in one that is up to 0.1 eV per atom above the lowest.", "Without a U, r²SCAN+rVV10 can turn an insulating sulfide or selenide with moments into a metal, as r²SCAN did GaV₄S₈ in our tests, though most such metals had no gap in HSE06 either.", "r²SCAN+rVV10 can give a metal moments that are too large, or that the real one lacks, and can choose the wrong order."], "values": {"band_gap_eV": 1.84, "gap_type": "indirect, but nearly direct", "least_direct_gap_eV": 1.86}, "structure": {"cell": {"a": 7.184, "b": 12.467, "c": 7.95, "beta": 107.71}, "sites": [["K", "2a", 0, 0, 0], ["K", "4g", 0, 0.3298, 0], ["Ce", "4h", 0, 0.1666, 0.5], ["V", "2d", 0, 0.5, 0.5], ["Se", "4i", 0.2542, 0, 0.7051], ["Se", "8j", 0.2252, 0.3433, 0.7048]], "relaxed_in": "r²SCAN+rVV10", "starting_structure": "a calculated one from the Alexandria database"}, "ground_state": {"method": "r²SCAN+rVV10", "program": "dft", "energy_above_hull_meV_per_atom": 47, "band_gap_eV": 0.0, "magnetic_order": "antiferromagnetic"}, "notes_on_the_results": {"notes": ["The structure was relaxed as a metal's, since r²SCAN+rVV10 leaves it no gap."]}, "run_times": {"this_property": ["HSE06 single point with band energies (24 atoms, 12 k-points, bands at 5 k-points, spin-polarised): 37 min on 32 vCPUs (Intel Xeon)."]}}